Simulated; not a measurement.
{"series": "Guests making the same hops into vacancies of amorphous Cu₅₀Ta₅₀, in which only the guest changes", "guest": "Li", "host": "amorphous Cu₅₀Ta₅₀", "what": "One Li atom on a site of Cu or Ta, hopping into a vacancy of that site's element beside it. A real glass needn't diffuse by vacancies, which can close up, above all when it's warm.", "method": "Plane-wave PAW DFT in our DFT code, in neutral cells at the host's own lattice, with a Gaussian smearing of 0.1 eV and no vibrational terms. r²SCAN relaxed the atoms to about 0.025 eV/Å, and ran climbing-image elastic bands to 0.06, at the one k-point (¼, ¼, ¼) and without the program's default test that a top has only one unstable direction. Its energies are single points with a search for lower electronic states, on a shifted 2×2×2 mesh, with a smooth cutoff centred on 510 eV, and are extrapolated to no smearing. PBEsol and RPBE have the same structures, scaled to the host's volume in that functional, with no relaxation or search of their own, so a very low barrier can come out negative. They start from r²SCAN's state, or for a foreign guest from V to Ni afresh, with a moment on it.", "search": "The learned potential PET-MAD-S 1.6 tried 24 random vacancies, each with up to three of its nearest like atoms. 12 stayed open at both ends of a hop with a barrier, and each took its easiest such hop. r²SCAN ran 10 of them for the host's own atom, and these are among those that it confirmed. So they aren't a fair sample of all its sites, and probably favour that atom over a guest. A guest starts from that atom's band. The potential also relaxed three bowed paths for it, and r²SCAN ran the lowest that went another way, if that was about as low. Other neighbours' hops, and the vacancy's way back round the guest, weren't tried.", "definitions": "The substitution energy is that of exchanging a host atom for the guest, with both elements as reservoirs. It and the binding count from any lower state to which the host relaxed once its atom was put back (host_settled_by_eV). A vacancy's formation energy is against its own element too. The binding is positive where the guest makes the vacancy cheaper to form. The barrier is the path's top over its start. The activation over the host's own atom is the guest's barrier, less that atom's on the same hop and less the binding. An element's reference is its crystal, relaxed in each functional: body-centred cubic Li; face-centred cubic Cu; body-centred cubic Ta. A rate is (kT/h) exp(−barrier/kT), with that prefactor assumed, for a guest that is already at the start. It ignores the hop back, and so is no rate of diffusion. Neighbours lie within 0.45 Å of the sum of the two covalent radii. Charges and volumes are Bader's, and are null where the program warned of unstable basins at or beside the guest, and for Be, whose charges proved erratic. Moments are Hirshfeld's, and in a host that is otherwise no magnet a small one on the cell alone may be an artefact. atoms_near lists those within 3.6 Å of the guest, by their x, y and z from it in Å. band is at the one k-point, and gives each image's distance of the guest from its start in Å, and its energy in eV. Of the other bands, an unfinished one was usually stopped as too high, so its top is no saddle, and one to no well ends under 0.05 eV below its top. band's_warnings are the program's own codes. estimated_change_at_a_relaxed_volume_eV comes from the pressures and the bulk modulus, and isn't included in any value.", "lab_check": "This missed its check. In 14 cases in glasses of metals alone, changes between guests in the main method's mean activation over the host's own atom were set against those in measured activation energies of diffusion (Hahn et al., 1987; Dörner and Mehrer, 1991; Sharma et al., 1994; Faupel et al., 2003). They were off by a mean of 0.28 eV, or 99% of their measured size, and 3 of the 6 over 0.3 eV had the right sign. No barrier, binding, substitution energy or vacancy's energy was checked by itself.", "known_errors": "Sites differ, and one guest's barriers in one host scatter by a median 60% of their mean. A missed path leaves a barrier too high. Twice as many bowed paths from another seed moved 48 barriers by a mean of 0.000 eV (0.0% of their mean size). Going from the one k-point to the mesh moved 1309 barriers of voids and vacancies by a mean of 0.05 eV (5% of their mean size), and a 3×3×3 mesh then moved 16 voids' barriers by a mean of 0.02 eV (1% of their mean size). VASP's r²SCAN, on the same structures, differed from 23 barriers by a mean of 0.005 eV (0.5% of their mean size). The test of a top's order left 13 voids' barriers unchanged, 12 of them in metallic glasses. Three more, in trial cells of nitrides, gave no comparison, as the repeat found a lower start. No larger cell was tried.", "the_host": {"cells": "3 periodic cells with no surface, chosen from four or five for a low energy and no strong Bragg peak, though so small a cell can be partly ordered or demixed. Learned potentials quenched them from the melt (NEP89, under 1 GPa, at about 2 K/ps; PET-MAD-S 1.6 at about 50 K/ps). The learned PET-MAD-S 1.6 annealed each briefly and kept whichever of 550 or more local disturbances, swaps of unlike atoms among them, lowered it, and r²SCAN relaxed it to about zero stress. Such a glass can still settle further, and a deposited film can be more porous, less pure or crystalline.", "atoms_in_a_cell": {"Cu": 50, "Ta": 50}, "in_r²SCAN_without_spin": {"density_g_cm3": 13.54, "one_cell's_rough_bulk_modulus_GPa": 190, "states_at_the_Fermi_level_per_eV_and_atom": 0.66}}, "over_the_hops": {"on_Cu_sites": {"substitution_energy_eV": {"count": 2, "mean": {"r²SCAN": 0.67, "PBEsol": 0.64, "RPBE": 0.55}, "r²SCAN's_range": [0.62, 0.72], "r²SCAN's_standard_error": 0.05, "methods'_agreement_beyond_0.05_eV": {"on_each_member's_sign": {"agree": 2, "disagree": 0}, "on_each_pair's_order": {"agree": 1, "disagree": 0}}}, "binding_to_the_vacancy_eV": {"count": 2, "mean": {"r²SCAN": 0.01, "PBEsol": -0.01, "RPBE": 0.03}, "r²SCAN's_range": [-0.11, 0.14], "r²SCAN's_standard_error": 0.12, "methods'_agreement_beyond_0.05_eV": {"on_each_member's_sign": {"agree": 2, "disagree": 0}, "on_each_pair's_order": {"agree": 1, "disagree": 0}}}, "barrier_eV": {"count": 1, "mean": {"r²SCAN": 0.62, "PBEsol": 0.6, "RPBE": 0.53}, "methods'_agreement_beyond_0.05_eV": {"on_each_member's_sign": {"agree": 1, "disagree": 0}}}, "activation_over_the_host's_own_atom_eV": {"count": 1, "mean": {"r²SCAN": -0.4, "PBEsol": -0.38, "RPBE": -0.34}, "methods'_agreement_beyond_0.05_eV": {"on_each_member's_sign": {"agree": 1, "disagree": 0}}}}, "on_Ta_sites": {"substitution_energy_eV": {"count": 2, "mean": {"r²SCAN": 1.03, "PBEsol": 0.97, "RPBE": 0.85}, "r²SCAN's_range": [0.67, 1.38], "r²SCAN's_standard_error": 0.36, "methods'_agreement_beyond_0.05_eV": {"on_each_member's_sign": {"agree": 2, "disagree": 0}, "on_each_pair's_order": {"agree": 1, "disagree": 0}}}, "binding_to_the_vacancy_eV": {"count": 1, "mean": {"r²SCAN": 0.37, "PBEsol": 0.34, "RPBE": 0.39}, "methods'_agreement_beyond_0.05_eV": {"on_each_member's_sign": {"agree": 1, "disagree": 0}}}, "barrier_eV": {"count": 1, "mean": {"r²SCAN": 0.07, "PBEsol": 0.07, "RPBE": 0.08}, "methods'_agreement_beyond_0.05_eV": {"on_each_member's_sign": {"agree": 1, "disagree": 0}}}, "activation_over_the_host's_own_atom_eV": {"count": 1, "mean": {"r²SCAN": -0.92, "PBEsol": -0.85, "RPBE": -0.92}, "methods'_agreement_beyond_0.05_eV": {"on_each_member's_sign": {"agree": 1, "disagree": 0}}}}}, "hops": [{"hop": 1, "cell": 1, "between_sites_of": "Cu", "no_barrier": "From both sites the guest relaxed to within 1 Å of one place, so it makes no hop between them.", "substitution_energy_eV": {"r²SCAN": 0.72, "PBEsol": 0.69, "RPBE": 0.59}, "binding_to_the_vacancy_eV": {"r²SCAN": 0.14, "PBEsol": 0.09, "RPBE": 0.15}, "barrier_of_the_host's_own_atom_eV": {"r²SCAN": 0.41, "PBEsol": 0.36, "RPBE": 0.22}, "vacancy's_formation_energy_with_no_guest_eV": {"r²SCAN": 1.81, "PBEsol": 1.83, "RPBE": 1.63}, "in_r²SCAN": {"with_no_vacancy": {"distance_from_the_site_Å": 0.1, "neighbours": {"Cu": {"count": 5, "shortest_Å": 2.38, "mean_Å": 2.57}, "Ta": {"count": 8, "shortest_Å": 2.7, "mean_Å": 2.97}}, "charge_e": null, "moment_μB": 0.0}, "at_the_start": {"neighbours": {"Cu": {"count": 3, "shortest_Å": 2.51, "mean_Å": 2.69}, "Ta": {"count": 7, "shortest_Å": 2.71, "mean_Å": 2.91}}, "charge_e": 0.83, "volume_Å³": 3.3, "moment_μB": 0.0, "atoms_near": "Cu -1.29 1.03 -1.89; Cu -1.32 2.32 0.08; Ta 1.66 -1.66 -1.36; Ta 2.42 0.93 1.18; Ta -2.82 0.00 0.48; Ta -1.12 1.08 2.43; Cu 0.85 0.57 -2.71; Ta 1.34 -1.71 2.01; Ta -1.39 -1.65 -2.06; Ta 1.07 2.70 -1.13; Cu 0.63 2.75 1.46; Ta -0.10 -3.45 -0.15; Ta 3.24 0.60 -1.36"}}}, {"hop": 2, "cell": 1, "between_sites_of": "Ta", "doubts": ["Some of these results are doubtful; see the notes after them."], "barrier_eV": {"r²SCAN": 0.07, "PBEsol": 0.07, "RPBE": 0.08}, "end_over_start_eV": {"r²SCAN": 0.03, "PBEsol": 0.04, "RPBE": 0.04}, "substitution_energy_eV": {"r²SCAN": 1.38, "PBEsol": 1.31, "RPBE": 1.18}, "binding_to_the_vacancy_eV": {"r²SCAN": 0.37, "PBEsol": 0.34, "RPBE": 0.39}, "activation_over_the_host's_own_atom_eV": {"r²SCAN": -0.92, "PBEsol": -0.85, "RPBE": -0.92}, "barrier_of_the_host's_own_atom_eV": {"r²SCAN": 0.62, "PBEsol": 0.58, "RPBE": 0.61}, "vacancy's_formation_energy_with_no_guest_eV": {"r²SCAN": 2.24, "PBEsol": 2.27, "RPBE": 2.0}, "log10_of_the_hop's_rate_per_s": {"100 °C": {"r²SCAN": 11.9, "PBEsol": 11.9, "RPBE": 11.9, "spread": 0.0}, "400 °C": {"r²SCAN": 12.6, "PBEsol": 12.6, "RPBE": 12.6, "spread": 0.0}}, "in_r²SCAN": {"with_no_vacancy": {"distance_from_the_site_Å": 0.1, "neighbours": {"Cu": {"count": 4, "shortest_Å": 2.58, "mean_Å": 2.67}, "Ta": {"count": 10, "shortest_Å": 2.56, "mean_Å": 3.04}}, "charge_e": 0.83, "volume_Å³": 3.1, "moment_μB": 0.0}, "at_the_start": {"neighbours": {"Cu": {"count": 4, "shortest_Å": 2.57, "mean_Å": 2.65}, "Ta": {"count": 7, "shortest_Å": 2.96, "mean_Å": 3.15}}, "charge_e": 0.85, "volume_Å³": 3.6, "moment_μB": 0.0, "atoms_near": "Cu 1.19 -1.72 1.50; Cu 0.05 -0.49 -2.56; Cu -0.77 -0.44 2.49; Cu 0.18 1.83 -2.10; Ta 1.59 2.48 0.28; Ta -2.76 0.85 0.83; Ta 2.15 -1.89 -1.00; Ta -2.35 0.78 -1.75; Ta -1.17 3.08 -0.05; Ta 1.72 0.55 2.82; Ta -0.50 2.29 2.42; Ta 2.77 0.93 -2.05"}, "at_the_top": {"neighbours": {"Cu": {"count": 3, "shortest_Å": 2.53, "mean_Å": 2.57}, "Ta": {"count": 4, "shortest_Å": 2.93, "mean_Å": 3.02}}, "charge_e": 0.86, "volume_Å³": 3.7, "moment_μB": 0.0, "atoms_near": "Cu 0.51 0.13 -2.48; Cu 1.67 -1.07 1.62; Cu -0.30 0.19 2.60; Ta -1.94 1.44 -1.65; Ta -2.32 1.50 0.96; Ta 2.60 -1.26 -0.86; Cu 0.62 2.42 -1.97; Ta 0.47 -3.19 0.17; Cu -0.45 -2.22 2.39; Cu -2.51 -0.79 2.25; Ta -3.32 -0.91 -0.70; Cu -1.65 -2.81 -1.35; Ta 1.98 2.95 0.40"}, "moving_most_across_the_top": "the guest", "at_the_end": {"neighbours": {"Cu": {"count": 5, "shortest_Å": 2.62, "mean_Å": 2.79}, "Ta": {"count": 6, "shortest_Å": 2.88, "mean_Å": 3.06}}, "charge_e": 0.86, "volume_Å³": 3.6, "moment_μB": 0.0}, "jump_Å": 1.45, "neighbours_left_behind": 5, "other_atoms_that_moved_over_1_Å": [], "band": [[0.0, 0.0], [0.2, 0.02], [0.6, 0.06], [0.8, 0.07], [1.0, 0.06], [1.1, 0.05], [1.4, 0.02]], "moved_with_spin": false, "rise_in_the_cell's_pressure_from_start_to_top_GPa": -0.01, "estimated_change_at_a_relaxed_volume_eV": {"barrier": 0.0}}, "notes_on_the_results": {"doubts": ["The end lies under 0.05 eV below the top, on the band or in the single points, so the guest may fall straight back."]}}, {"hop": 3, "cell": 2, "between_sites_of": "Ta", "no_barrier": "The guest hardly rests at its start, as its path rises by under 0.05 eV, on the band or in the single points.", "no_binding": "The guest's places with and without the vacancy are 1.0 Å apart, so the difference between two sites might count as binding.", "substitution_energy_eV": {"r²SCAN": 0.67, "PBEsol": 0.63, "RPBE": 0.52}, "barrier_of_the_host's_own_atom_eV": {"r²SCAN": 0.22, "PBEsol": 0.18, "RPBE": 0.2}, "vacancy's_formation_energy_with_no_guest_eV": {"r²SCAN": 2.41, "PBEsol": 2.34, "RPBE": 2.19}, "in_r²SCAN": {"with_no_vacancy": {"distance_from_the_site_Å": 0.1, "neighbours": {"Cu": {"count": 6, "shortest_Å": 2.34, "mean_Å": 2.63}, "Ta": {"count": 6, "shortest_Å": 2.81, "mean_Å": 2.96}}, "charge_e": 0.83, "volume_Å³": 3.1, "moment_μB": 0.0}, "at_the_start": {"neighbours": {"Cu": {"count": 5, "shortest_Å": 2.42, "mean_Å": 2.64}, "Ta": {"count": 5, "shortest_Å": 2.82, "mean_Å": 3.01}}, "charge_e": 0.85, "volume_Å³": 3.4, "moment_μB": 0.0, "atoms_near": "Cu 1.06 -1.40 1.66; Cu 0.99 1.13 2.01; Cu -1.66 1.77 -0.89; Cu -1.23 1.98 1.41; Ta -1.77 -0.54 -2.12; Ta -0.20 -2.86 -0.50; Cu 2.46 0.77 -1.47; Ta 0.87 2.88 -0.26; Ta 0.91 -1.34 -2.65; Ta 0.39 1.52 -2.77; Cu 3.20 -0.81 0.53; Cu 3.07 1.63 0.75"}}}, {"hop": 4, "cell": 3, "between_sites_of": "Cu", "barrier_eV": {"r²SCAN": 0.62, "PBEsol": 0.6, "RPBE": 0.53}, "end_over_start_eV": {"r²SCAN": 0.18, "PBEsol": 0.21, "RPBE": 0.11}, "substitution_energy_eV": {"r²SCAN": 0.62, "PBEsol": 0.59, "RPBE": 0.5}, "binding_to_the_vacancy_eV": {"r²SCAN": -0.11, "PBEsol": -0.11, "RPBE": -0.1}, "activation_over_the_host's_own_atom_eV": {"r²SCAN": -0.4, "PBEsol": -0.38, "RPBE": -0.34}, "barrier_of_the_host's_own_atom_eV": {"r²SCAN": 1.14, "PBEsol": 1.1, "RPBE": 0.97}, "vacancy's_formation_energy_with_no_guest_eV": {"r²SCAN": 0.45, "PBEsol": 0.48, "RPBE": 0.47}, "log10_of_the_hop's_rate_per_s": {"100 °C": {"r²SCAN": 4.6, "PBEsol": 4.8, "RPBE": 5.7, "spread": 1.1}, "400 °C": {"r²SCAN": 8.5, "PBEsol": 8.6, "RPBE": 9.2, "spread": 0.7}}, "in_r²SCAN": {"with_no_vacancy": {"distance_from_the_site_Å": 0.1, "neighbours": {"Cu": {"count": 6, "shortest_Å": 2.3, "mean_Å": 2.59}, "Ta": {"count": 6, "shortest_Å": 2.54, "mean_Å": 2.78}}, "charge_e": 0.81, "volume_Å³": 2.8, "moment_μB": 0.0}, "at_the_start": {"neighbours": {"Cu": {"count": 5, "shortest_Å": 2.3, "mean_Å": 2.52}, "Ta": {"count": 6, "shortest_Å": 2.54, "mean_Å": 2.75}}, "charge_e": 0.8, "volume_Å³": 2.7, "moment_μB": 0.0, "atoms_near": "Cu -0.81 0.58 -2.07; Cu 1.22 1.92 -0.80; Cu 1.15 1.42 1.65; Ta 1.53 -1.40 1.47; Ta 1.35 -0.88 -2.03; Ta -1.35 0.12 2.23; Cu -1.22 -2.15 0.97; Ta -2.69 -0.09 -0.44; Ta -1.27 2.47 -0.04; Cu -1.09 -2.15 -1.42; Ta 3.21 0.35 0.00"}, "at_the_top": {"neighbours": {"Cu": {"count": 3, "shortest_Å": 2.27, "mean_Å": 2.32}, "Ta": {"count": 6, "shortest_Å": 2.46, "mean_Å": 2.94}}, "charge_e": 0.82, "volume_Å³": 3.0, "moment_μB": 0.0, "atoms_near": "Cu -1.66 -1.08 -1.11; Cu -1.40 -1.08 1.42; Cu -0.74 1.81 -1.42; Ta 1.59 0.79 -1.71; Ta 1.50 -0.10 2.07; Ta -2.80 1.10 -0.05; Ta -1.29 1.28 2.45; Cu -0.40 -0.33 -3.06; Ta 2.94 -1.17 -0.18; Cu 1.18 3.13 -0.31; Ta 0.42 -3.17 1.08; Cu 1.11 2.66 2.13"}, "moving_most_across_the_top": "the guest", "at_the_end": {"neighbours": {"Cu": {"count": 3, "shortest_Å": 2.27, "mean_Å": 2.54}, "Ta": {"count": 6, "shortest_Å": 2.62, "mean_Å": 2.76}}, "charge_e": 0.81, "volume_Å³": 2.9, "moment_μB": 0.0}, "jump_Å": 2.72, "neighbours_left_behind": 7, "other_atoms_that_moved_over_1_Å": [], "band": [[0.0, 0.0], [0.1, 0.07], [0.4, 0.25], [0.9, 0.5], [1.3, 0.59], [1.8, 0.5], [2.4, 0.31], [2.7, 0.24]], "moved_with_spin": false, "rise_in_the_cell's_pressure_from_start_to_top_GPa": 0.39, "estimated_change_at_a_relaxed_volume_eV": {"barrier": 0.02}}}], "run_times": ["r²SCAN relaxations and elastic bands in our DFT code, for a hop into a vacancy, 3 runs (99 atoms): 32 to 36 s each on one H200.", "searches for lower electronic states, and single points in r²SCAN, PBEsol and RPBE, in our DFT code, 6 runs (99 to 100 atoms): 49 to 163 s each on one H200.", "a search for paths on the learned potential PET-MAD-S 1.6, 4 runs (99 atoms): 156 to 424 s each on 4 vCPUs (AMD EPYC).", "r²SCAN relaxations and elastic bands in our DFT code, for a hop into a vacancy, 5 runs (99 atoms): 25 to 32 s each on one H100.", "searches for lower electronic states, and single points in r²SCAN, PBEsol and RPBE, in our DFT code, 9 runs (99 to 100 atoms): 51 to 159 s each on one H100.", "r²SCAN relaxations in our DFT code, of a guest on the host's site, 4 runs (100 atoms): 305 to 608 s each on 8 vCPUs (AMD EPYC, Intel Xeon).", "r²SCAN relaxation of an element's crystal in our DFT code, 3 runs (1 atoms): 8 to 11 s each on 8 vCPUs (AMD EPYC).", "PBEsol relaxation of an element's crystal in our DFT code, 3 runs (1 atoms): 7 to 8 s each on 8 vCPUs (AMD EPYC).", "RPBE relaxation of an element's crystal in our DFT code, 3 runs (1 atoms): 6 to 9 s each on 8 vCPUs (AMD EPYC)."]}